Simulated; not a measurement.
{"formula": "Cu3GeO4", "space_group": "Pmn2_1", "property": "electric field gradients and quadrupole couplings", "method": {"name": "r²SCAN+U (U = 3 eV on Cu)", "program": "dft", "known_error": "In our tests on 74 crystals, none a known magnet or with a U, 83 quadrupole couplings lay typically 10% from the measured ones, but small ones can be far off, and in four salts with nearly degenerate d orbitals Fe's Mössbauer splittings were mostly 1.6 to 3 times too large."}, "notes": ["The gradients are for atoms at rest. Vzz is the tensor's principal value of largest size. A coupling is the size of eQVzz/h, for the isotope's tabulated quadrupole moment Q (Stone, IAEA, INDC(NDS)-0833, 2021). A site's number counts its element's sites in the structure's order.", "The gradients are those of the magnetic state, whose order, uneven filling of the orbitals or slight distortion can give a site a gradient or an asymmetry that the structure's symmetry forbids. Where it makes a site's atoms differ, the largest is given. An NQR line leaves out the hyperfine field of that order, which would split it.", "The remaining notes are on the crystal's structure and ground state.", "r²SCAN+U can choose the wrong magnetic order, or give one to a crystal that really has none."], "caution": "Some of these results are doubtful; see the notes after them.", "values": {"sites": {"Cu1": {"Vzz_1e21_V_per_m2": -12.9, "asymmetry": 0.33, "Vzz_axis": "at 75° to its shortest bond (to O)", "isotope": "63Cu", "quadrupole_coupling_size_MHz": 68.5, "highest_NQR_line_MHz": 34.9}, "Cu2": {"Vzz_1e21_V_per_m2": 4.11, "asymmetry": 0.29, "Vzz_axis": "towards a neighbouring O", "isotope": "63Cu", "quadrupole_coupling_size_MHz": 21.9, "highest_NQR_line_MHz": 11.1}, "Ge": {"Vzz_1e21_V_per_m2": -4.37, "asymmetry": 0.14, "isotope": "73Ge", "quadrupole_coupling_size_MHz": 20.7, "highest_NQR_line_MHz": 3.44}, "O1": {"Vzz_1e21_V_per_m2": 8.38, "asymmetry": 0.19, "isotope": "17O", "quadrupole_coupling_size_MHz": 5.19, "highest_NQR_line_MHz": 1.55}, "O2": {"Vzz_1e21_V_per_m2": -6.88, "asymmetry": 0.84, "isotope": "17O", "quadrupole_coupling_size_MHz": 4.26, "highest_NQR_line_MHz": 1.16}, "O3": {"Vzz_1e21_V_per_m2": 8.0, "asymmetry": 0.49, "isotope": "17O", "quadrupole_coupling_size_MHz": 4.95, "highest_NQR_line_MHz": 1.42}}}, "structure": {"cell": {"a": 6.432, "b": 5.514, "c": 5.208}, "sites": [["Cu", "2a", 0, 0.2189, 0], ["Cu", "4b", 0.2187, 0.6332, -0.0035], ["Ge", "2a", 0, 0.8759, 0.4648], ["O", "2a", 0, 0.1726, 0.5794], ["O", "2a", 0, 0.8722, 0.1237], ["O", "4b", 0.2164, 0.7094, 0.5763]], "relaxed_in": "r²SCAN+U (U = 3 eV on Cu)", "starting_structure": "a calculated one from the Alexandria database"}, "ground_state": {"method": "r²SCAN+U", "program": "dft", "energy_above_hull_meV_per_atom": 91, "magnetic_order": "ferromagnetic", "kind_of_order_is_decided_in_this_method": false}, "notes_on_the_results": {"notes": ["By Löwdin's projections, Cu1's d orbitals hold 9.43 electrons, and dxy + dx²−y² − (dxz + dyz)/2 − dz² is −0.47, with z along the axis of Vzz; Cu2's d orbitals hold 9.78 electrons, and dxy + dx²−y² − (dxz + dyz)/2 − dz² is +0.04, with z along the axis of Vzz. These counts move charge from anions to cations, so they compare only between sites with like neighbours, and to about 0.03 electron. A positive imbalance makes Vzz more positive, but uneven p orbitals, which aren't counted, often outweigh it.", "At Ge, O1, O2 and O3, a coarser mesh of k-points may change the gradient by up to a quarter, or by 0.04 × 10²¹ V/m² where it is small.", "Where the asymmetry is near 1, Vzz's sign and axis say little.", "The remaining notes are on the crystal's structure and ground state.", "The magnetic order is undecided, since the lowest states are too close to rank with confidence.", "The gap depends on the order: in r²SCAN+U and on the same k-points, another state, with opposed spins and no net moment, has a gap of 0.25 eV.", "The electrons with a U may settle in several states, and this is the lowest that a search found in this cell.", "The crystal comes out as a metal with its U, which suits insulators: a U favours moments, and an order of charges or orbitals that would open a gap can be missed."]}, "run_times": {"this_property": ["r²SCAN+U single point with electric field gradients, 2 runs (16 atoms, spin-polarised): 78 s (490 k-points) and 85 s (1,008 k-points) on 16 vCPUs (AMD EPYC).", "r²SCAN+U single point (16 atoms, 490 k-points, spin-polarised): 69 s on 16 vCPUs (AMD EPYC).", "Together these used 62 vCPU-minutes."]}}